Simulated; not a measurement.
{"formula": "ZnNi2O4", "space_group": "I4_1/amd", "property": "magnetic ordering temperature, exchange couplings and magnons", "method": {"name": "r²SCAN+U (U = 2.4 eV on Ni) fit to collinear orders' energies, with a classical Monte Carlo", "program": "The DFT code and UppASD 6.0.2", "known_error": "On oxides and fluorides with a U it was mostly too low, and came within a quarter of the measured ordering temperature for 7 of 9 in our first test but only 1 of 11 in a second, where it gave 0.1 to 2 times the measured one, and it was far too high for a ferromagnetic iodide."}, "notes": ["These values belong to the calculated collinear order, which may well not be the real one, and another order would have others.", "The couplings are from the energies of collinear orders, with the relaxed crystal held. 19 runs were made, in cells of up to 28 atoms. The k-meshes have 150 to 343 points.", "The Curie–Weiss temperature is much rougher than an ordering temperature, and can have the wrong sign where couplings compete.", "A coupling's neighbours are the number of such pairs that an atom of its first site has, on average.", "With the same couplings, quantum spins S would have mean-field and Curie–Weiss temperatures (S + 1)/S times as large as these classical ones.", "With a U the couplings and magnons may still be too strong. Classical spins order too low, which can hide that in the temperature.", "The remaining notes are on the crystal's structure and ground state.", "In our tests on oxides, the gap in r²SCAN with a U missed measured ones by 0.5 eV on average, and was about as often too wide as too narrow.", "r²SCAN+U can choose the wrong magnetic order, or give one to a crystal that really has none.", "With a U, an order of the d orbitals can distort a crystal far more than it really does."], "caution": "Some of these results are doubtful; see the notes after them.", "structure": {"origin_choice": 2, "cell": {"a": 5.602, "c": 8.801}, "sites": [["Zn", "4a", 0, 0.75, 0.125], ["Ni", "8d", 0, 0, 0.5], ["O", "16h", 0, 0.0241, 0.2618]], "relaxed_in": "r²SCAN+U (U = 2.4 eV on Ni)", "starting_structure": "a calculated one from the Materials Project"}, "values": {"curie_temperature_K": 40, "mean_field_temperature_K": 49, "curie_weiss_temperature_K": 49, "model_keeps_the_order": true, "magnon_bandwidth_meV": 43, "spin_wave_stiffness_meV_Å2": 69, "exchange_stiffness_pJ_per_m": 0.8, "mean_spins_with_what_they_induce_μB": {"Ni": 1.0}, "chief_couplings": [{"pair": "Ni–Ni", "distance_Å": 2.8, "neighbours": 2, "J_meV": 1.75}, {"pair": "Ni–Ni", "distance_Å": 2.96, "neighbours": 4, "J_meV": 0.92}, {"pair": "Ni–Ni", "distance_Å": 4.95, "neighbours": 8, "J_meV": 0.03}, {"pair": "Ni–Ni", "distance_Å": 5.22, "neighbours": 4, "J_meV": 0.12}, {"pair": "Ni–Ni", "distance_Å": 5.6, "neighbours": 2, "J_meV": 0.12}, {"pair": "Ni–Ni", "distance_Å": 5.6, "neighbours": 2, "J_meV": -0.09}, {"pair": "Ni–Ni", "distance_Å": 5.92, "neighbours": 4, "J_meV": 0.82}, {"pair": "Ni–Ni", "distance_Å": 5.92, "neighbours": 4, "J_meV": 0.71}, {"pair": "Ni–Ni", "distance_Å": 6.26, "neighbours": 4, "J_meV": -0.06}, {"pair": "Ni–Ni", "distance_Å": 6.34, "neighbours": 4, "J_meV": -0.3}]}, "ground_state": {"method": "r²SCAN+U", "program": "dft", "energy_above_hull_meV_per_atom": 0, "magnetic_order": "ferromagnetic", "kind_of_order_is_decided_in_this_method": false}, "notes_on_the_results": {"notes": ["They are fitted to E = −Σ J e·e over pairs of unit vectors, so a positive J favours parallel spins. There are 10 couplings, out to 6.3 Å, which take in those of longer bonds. The fit misses the energies by 0.03 meV per spin, where those energies span 11 meV per spin. In this method it is a metal, whose couplings can reach much further than these cells show, so the fit is rougher than an insulator's.", "All of one atom's couplings add up to: Ni +12.6 meV.", "In the model this order is stable against every small turn, so no spiral, canting or other order lies lower.", "Moments this small change their size as they turn, which the model leaves out, so the temperatures may be wrong by a factor of two or more.", "The magnons are from linear spin-wave theory without anisotropy. Their stiffness is the geometric mean of three principal values that run from 48 to 140 meV Å². The higher magnons would be broadened by the electrons' spin flips. The model holds these small moments at a fixed size, so its magnons may be far off.", "The remaining notes are on the crystal's structure and ground state.", "The crystal's relaxation began in space group Fd-3m with 14 atoms in the primitive cell, and didn't keep that symmetry.", "The magnetic order is undecided, since the lowest states are too close to rank with confidence."]}, "run_times": {"this_property": ["r²SCAN+U single point, 18 runs (spin-polarised): from 11 s (14 atoms, 7×7×7 k-mesh) to 68 s (28 atoms, 192 k-points) on 16 vCPUs (AMD EPYC), summing to 11 min.", "r²SCAN+U single point (14 atoms, 7×7×7 k-mesh, spin-polarised): 24 s on 4 vCPUs (AMD EPYC).", "UppASD, classical Heisenberg Monte Carlo temperature scan with the model's ground state and spin waves (4 spins and 76 couplings per cell, supercells of some thousands of spins): 21 s on 16 vCPUs (AMD EPYC).", "Together these used 3.1 vCPU-hours."]}}